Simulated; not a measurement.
{"formula": "Ba8RhP3Cl4", "space_group": "R-3m", "property": "relaxed structure and formation energy", "method": {"name": "r²SCAN+rVV10", "program": "dft"}, "notes": ["A learned potential took the relaxation's first steps, and DFT finished it. No distortion of lower symmetry was looked for, except any that an order of spins or orbitals brings, so the crystal may be unstable against one.", "The hull is built from a list of measured and predicted phases of these elements, in the same method. Most of those were relaxed by a learned potential and then loosely by DFT, which in a few left the potential's cell as it was.", "In our tests the cohesive energies of 22 transition metals missed by 0.4 eV per atom on average, and a compound carries its elements' errors in proportion.", "A label such as Ba1 counts that element's sites, in the structure's order.", "The formation energy is relative to bcc Ba, fcc Rh, black P (measured enthalpies usually start from red P or else from white P, which lies higher) and Cl₂ molecules.", "Our list of phases has no other structure of this formula, so none was compared.", "In our tests on compounds of Rh, Ir, Pd, Pt or Au with oxygen or a halogen, the gap in r²SCAN+rVV10 was typically 30 to 50% narrower than HSE06's, which may itself be too wide."], "caution": "Some of these results are doubtful; see the notes after them.", "values": {"formation_energy_eV_per_atom": -1.817, "energy_above_hull_meV_per_atom": 0, "cohesive_energy_eV_per_atom": 4.29, "band_gap_eV": 1.6, "density_g_per_cm3": 4.36, "volume_Å3_per_atom": 34.16, "magnetic_order": "none", "dimensions_of_bonding": 3, "is_polar": false, "nearest_neighbours_Å": {"Ba–Rh": 3.09, "Ba–P": 3.15, "Ba–Cl": 3.34}, "neighbours": {"Ba1": "3 P at 3.15 Å and 3 Cl at 3.34 Å [BaP₃Cl₃ octahedron, angles 87 to 93°]", "Ba2": "1 Rh at 3.09 Å, 2 P at 3.15 Å and 3 Cl (2 at 3.35 and 1 at 3.41 Å)", "Rh": "6 Ba at 3.09 Å [octahedron, angles 86 to 94°]", "P": "6 Ba at 3.15 Å", "Cl1": "6 Ba at 3.41 Å", "Cl2": "6 Ba (2 at 3.34 and 4 at 3.35 Å)"}, "lowest_mixture_of_other_formulas": [{"formula": "Ba2PCl", "space_group": "R-3m", "share_of_atoms": 0.75, "formation_energy_eV_per_atom": -1.997, "structure_is_from": "the Materials Project"}, {"formula": "Ba3RhCl2", "space_group": "Immm", "share_of_atoms": 0.188, "formation_energy_eV_per_atom": -1.608, "structure_is_by_analogy": true}, {"formula": "Ba2Rh3", "space_group": "Cmce", "share_of_atoms": 0.045, "formation_energy_eV_per_atom": -0.186, "structure_is_from": "OQMD"}, {"formula": "Ba3Rh", "space_group": "C2/m", "share_of_atoms": 0.018, "formation_energy_eV_per_atom": -0.191, "structure_is_by_analogy": true}], "energy_above_that_mixture_meV_per_atom": -6}, "structure": {"cell": {"a": 9.178, "c": 22.48}, "sites": [["Ba", "6c", 0, 0, 0.2574], ["Ba", "18h", 0.1637, 0.8363, 0.0738], ["Rh", "3a", 0, 0, 0], ["P", "9e", 0.5, 0, 0], ["Cl", "3b", 0, 0, 0.5], ["Cl", "9d", 0.5, 0, 0.5]], "relaxed_in": "r²SCAN+rVV10", "before_relaxation": {"source": "a calculated one from the Alexandria database", "space_group": "R-3m", "cell": {"a": 9.243, "c": 23.21}, "sites": [["Ba", "6c", 0, 0, 0.2588], ["Ba", "18h", 0.1645, 0.8355, 0.0727], ["Rh", "3a", 0, 0, 0], ["P", "9e", 0.5, 0, 0], ["Cl", "3b", 0, 0, 0.5], ["Cl", "9d", 0.5, 0, 0.5]]}}, "notes_on_the_results": {"notes": ["Through its 3 P and 3 Cl, Ba1 shares edges with 12 Ba, and corners with 6 Ba (Ba–P/Cl–Ba 180°). Through its 2 P and 3 Cl, Ba2 shares edges with 8 Ba, and corners with 9 Ba (Ba–P/Cl–Ba 84 to 180°). That count leaves out Rh.", "No moments survive from a start with parallel spins.", "Whether the band gap is direct is left open, since the calculated cell is nearly 4 copies of a smaller one, whose bands it folds together."], "on_the_method": {"known_error": "On compounds with a large volume per atom in our tests, it missed measured formation enthalpies by 0.06 eV per atom and volumes by 1.7% on average. Its competing phases and elements may have used any of our builds. Put on one zero, their energies agreed within 0.13 meV per atom in nine of ten, but about one magnetic run in fifty ended in another state."}}, "run_times": {"relaxation_and_ground_state": ["The learned potential PET-MAD, first guess at the structure, which DFT may not use (16 atoms): 17 s on 4 vCPUs (AMD EPYC).", "r²SCAN+rVV10 single point, 2 runs (16 atoms): 15 s (4×4×4 k-mesh) and 20 s (16 k-points, spin-polarised) on 4 vCPUs (Intel Xeon).", "r²SCAN+rVV10 relaxation (16 atoms, 16 k-points, 5 steps): 22 s on 4 vCPUs (Intel Xeon).", "r²SCAN+rVV10 single point with band energies, 2 runs (16 atoms, 16 k-points): 12 s (bands at 20 k-points) and 18 s (bands at 30 k-points) on 16 vCPUs (Intel Xeon).", "Together these used 13 vCPU-minutes."]}}